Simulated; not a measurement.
{"formula": "TiC", "space_group": "Fm-3m", "property": "core-level shift in X-ray photoemission", "of": {"line": "Ti 2p", "reference": "titanium, in space group 194"}, "method": {"name": "r²SCAN without spin–orbit coupling, with a core electron lifted to the Fermi level on one atom in a supercell of 54 atoms, and the valence electrons relaxed (ΔSCF). Our own script subtracts the reference crystal's result", "program": "VASP 6.6.1", "known_error": "In our tests on 43 lines of metals it missed the measured shifts by 0.3 eV on average, and Pd's and Pt's in intermetallics were about 0.6 too high."}, "notes": ["A positive shift is a higher binding energy than the reference's. The initial-state part is from the level's depth in the ground state, and the screening part is positive where the hole is screened less well than in the reference. Satellites, vibrations and surfaces are left out.", "The level's depth is from the crystal's own cell, and the screening part from two runs of the supercell with the same settings, with the hole and without. There the hole's atom is a species of its own, and the others may have softer PAW files.", "The reference was calculated at its measured structure."], "values": {"binding_energy_from_the_fermi_level_eV": 454.22, "binding_energy_shift_eV": 0.42, "initial_state_part_eV": -0.22, "screening_part_eV": 0.64, "counted_from": "the Fermi level", "reference_counted_from": "the Fermi level"}, "structure": {"cell": {"a": 4.328}, "sites": [["Ti", "4a", 0, 0, 0], ["C", "4b", 0.5, 0.5, 0.5]], "relaxed_in": "r²SCAN", "starting_structure": "a measured one from the Crystallography Open Database"}, "measured": ["The measured binding energy of the core level of its Ti atoms is 454.8 eV, for the 2p3/2 line, counted from the Fermi level, by x-ray photoemission, on a single crystal (Kataev et al., Carbon, 2018)."], "ground_state": {"method": "r²SCAN", "program": "our DFT code", "energy_above_hull_meV_per_atom": 0, "magnetic_order": "none"}, "run_times": {"this_property": ["VASP, r²SCAN ground state with its core levels, 2 runs (2 atoms): 16 s (22×22×22 k-mesh) and 37 s (6,776 k-points) on 16 vCPUs (AMD EPYC).", "VASP, r²SCAN ΔSCF core-level binding energy from a ground state and a core-hole run, 2 runs (4×4×4 k-mesh): 5.2 min (54 atoms) and 8.3 min (36 atoms) on 16 vCPUs (AMD EPYC).", "Together these used 3.8 vCPU-hours.", "Its runs, timed or not, include those on its reference."]}}